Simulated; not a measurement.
{"formula": "TiIrO4", "space_group": "Cmmm", "property": "Bader charges", "method": {"name": "r²SCAN, with Bader's analysis of the density", "program": "our DFT code", "known_error": "In our tests on over 100 crystals, our DFT code's and VASP's mean charges of an element differed by 0.01 e in the median, and by about 0.3 e at most, in perchlorates, where our DFT code's match a calculation with all the electrons."}, "notes": ["Sites are numbered by element in the order of the structure's list, and are given only where an element's atoms differ by 0.05 e or more.", "A Bader charge is not an oxidation state: in a salt it's usually smaller, and in an alloy it also counts how the atoms share the space.", "Our own script averages the atoms' charges, and gives any maximum of the density on a bond between two like atoms of a non-metal or metalloid to those atoms.", "Electrons between the atoms, as in an electride, count as an atom's unless the density has a maximum there.", "The values leave out spin–orbit coupling."], "values": {"mean_charges_e": {"Ti": 2.34, "Ir": 1.88, "O": -1.05}, "charges_of_unlike_sites_e": {"O1": -1.11, "O2": -1.0}, "mean_basin_volumes_Å3": {"Ti": 7.1, "Ir": 11.9, "O": 11.2}}, "structure": {"cell": {"a": 6.424, "b": 6.46, "c": 3.064}, "sites": [["Ti", "2a", 0, 0, 0], ["Ir", "2c", 0.5, 0, 0.5], ["O", "4h", 0.1927, 0, 0.5], ["O", "4i", 0, 0.3055, 0]], "relaxed_in": "r²SCAN", "starting_structure": "a calculated one from the Open Quantum Materials Database"}, "ground_state": {"method": "r²SCAN", "program": "our DFT code", "energy_above_hull_meV_per_atom": 72, "magnetic_order": "none"}, "run_times": {"this_property": ["Our DFT code, r²SCAN single point with Bader charges (6 atoms, 1,440 k-points, spin-polarised): 84 s on 4 vCPUs (AMD EPYC)."]}}